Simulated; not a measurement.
{"formula": "RhPt2Ag", "space_group": "R-3m", "property": "optical response and colour of a metal", "method": {"name": "r²SCAN", "program": "dft", "known_error": "In our tests on 21 metals, its reflectance near 633 nm missed the measured one by 4 percentage points in the median, but by 19 to 28 in copper, TiN and AuAl₂, and in an earlier test by 38 in VN."}, "notes": ["The spectrum is that of independent particles, without local fields or spin–orbit coupling. The free electrons' damping isn't calculated, but taken as 0.1 eV. The transitions between bands are smeared by 0.1 eV, and their lifetimes, which would smooth peaks and dips, are left out.", "A reflectance is a flat surface's at normal incidence, and the colour is that of its mirror reflection in daylight. They and ε are means over polarisations. The film is free-standing and has that mean ε, and the sunlight is AM1.5G. The sphere is far smaller than the wavelength, and a value for a range is a mean over photon energy.", "r²SCAN puts the filled d bands of Ag too high, so any transitions from them begin too low, in a true metal by some tenths of an eV. These are the figures of the magnetic order that is given, and can change much with that order. The plasma energy and colour can be far off if the moments are false.", "The lowest plasmon is taken as the first energy at which ε₁ rises through zero with an ε₂ under 2, or under 5 if that zero is sharp.", "The remaining notes are on the crystal's structure and ground state.", "The magnetic orders were compared without spin–orbit coupling, which is strong on Rh, and can change which is lowest.", "r²SCAN can give a metal moments that are too large, or that the real one lacks, and can choose the wrong order."], "values": {"unscreened_plasma_energy_of_free_electrons_eV": 6.5, "least_unscreened_plasma_energy_over_polarisations_eV": 4.7, "polarisation_of_plasmon_and_onset": "across c", "lowest_plasmon_eV": null, "interband_onset_eV": null, "reflectance_percent": {"450 nm": 64, "550 nm": 72, "633 nm": 73, "650 nm": 74}, "permittivity_at_633_nm": {"ε1": -17, "ε2": 21}, "interband_ε2": {"0.5 eV": 140, "0.75 eV": 110, "1 eV": 58, "1.25 eV": 35, "1.5 eV": 25, "2 eV": 20, "3 eV": 12, "5 eV": 4.7}, "plasmonic_quality_−ε1/ε2_at_633_nm": 0.81, "colour_CIELAB": {"L*": 88, "a*": -1, "b*": 5, "C*": 5}, "sunlight_absorbed_by_an_opaque_piece_percent": 23, "daylight_through_a_10_nm_film_percent": 20, "width_of_hyperbolic_range_eV": 0.0, "absorption_of_a_small_sphere_in_water_um2_per_um3": {"400 to 700 nm": 14, "700 to 1350 nm": 2.3}, "mean_interband_ε2_from_800_to_2500_nm": 69}, "structure": {"cell": {"a": 2.76, "c": 27.851}, "sites": [["Rh", "3a", 0, 0, 0], ["Pt", "6c", 0, 0, 0.2531], ["Ag", "3b", 0, 0, 0.5]], "relaxed_in": "r²SCAN", "starting_structure": "a calculated one from the Alexandria database"}, "ground_state": {"method": "r²SCAN", "program": "dft", "energy_above_hull_meV_per_atom": 50, "magnetic_order": "ferromagnetic"}, "notes_on_the_results": {"notes": ["The free electrons' plasma energy is 6.50 eV (7.2 across c and 4.7 along c). The plasmon is given for light polarised across c, where the crystal conducts best. That polarisation's ε₁ first rises through zero at 7.31 eV, but with an ε₂ of 3.5 that is too damped to count as a plasmon. With such a loss a zero counts only if its width is under a fifth of its energy, and this one's width is 6.75 eV. That polarisation has no plasmon up to 24 eV.", "For light polarised across c, the ε₂ of the transitions between bands is already over 1 at 0.3 eV, the lowest energy that is looked at, so no onset is given.", "At 633 nm, depending on the polarisation, it reflects 74% across c and 70% along c, a contrast of 4 points.", "The absorption of a small sphere of it in water has no strong, clear peak between 0.5 and 5 eV, but rises to 113 μm² per μm³ by 5 eV. The sphere's plasmon needs ε₁ near −3.5 and a small ε₂.", "From 7.31 eV to 7.48 eV, ε₁ is negative for one polarisation and positive for another, and that is the widest of several such stretches. But to count as hyperbolic it has to be larger in size than ε₂ in both, and no such range is 0.05 eV wide. Within that stretch it comes nearest at 7.35 eV, where ε is 0.04 + 3.5i across c and −0.04 + 3.4i along c.", "The remaining notes are on the crystal's structure and ground state.", "Spin–orbit coupling takes the ground state's largest spin moment from 0.72 to 0.43 μB."]}, "run_times": {"this_property": ["r²SCAN single point with independent-particle optics (4 atoms, 3,456 k-points, 75 bands, k·p interpolation between the k-points, spin-polarised): 4.3 min on 4 vCPUs (AMD EPYC)."]}}